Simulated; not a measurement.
{"formula": "Ba3Sn11", "space_group": "Immm", "property": "orbital make-up of the electronic states", "method": {"name": "r²SCAN, with Löwdin's projections of the states", "program": "our DFT code", "known_error": "In our tests on 61 crystals, our DFT code and VASP agreed within 0.05 eV on a centre and 1 point on a share nine times in ten, but another choice of orbitals often changes a share by 10 to 60% of itself, and typically moves a centre by 0.1 eV, or by 0.3 for an early metal's d and 0.7 for a metal's p."}, "notes": ["Our DFT code projects the states on free atoms' orbitals, made orthogonal by Löwdin's method, and our own script averages over energy, so counts and shares are approximate.", "A shell's centre is the mean energy of the middle 80% of its filled states, over all its element's atoms, and its marks are the means around their 10% and 90% points. Its count includes its share of the bonds, so a formally empty shell has one too.", "Energies are from the Fermi level, and states are counted down to −17 eV. A shell may have gaps between its marks, so its centre is a mean and needn't be a level. Weight in a distant band can pull a mark far out, and the centre too.", "Densities of states are of both spins, and are converged to about 5%, except beside narrow peaks and in dips. Those at the Fermi level are averaged over about 0.1 eV, so beside a steep edge they take in its tail.", "The rest of the states lies in shells that aren't named, such as most elements' outer s, or in no orbital, as between the atoms. Most metals' empty p shells aren't projected on, so their neighbours' counts and shares take in part of that weight.", "The empty d shell of Ba is projected on for the shares, and not for the counts.", "The d shell of Ba is wide enough to take in part of the neighbours' states, so its weight at the Fermi level can be too high.", "These states are calculated without spin–orbit coupling, which would split Ba 5p and Sn 5p.", "The remaining notes are on the crystal's structure and ground state.", "r²SCAN puts grey tin, the reference for Sn, about 0.1 eV per atom too far below white tin, the metal (against the real difference in Mehl et al., arXiv:2010.07168). So a metal's formation energy can be about 0.1 eV too high for each Sn atom, as our fit to measured intermetallics also finds, with a wide scatter. That changes its energy above the hull only where elemental Sn is a competing phase."], "values": {"filled_shells": {"Ba 5p": {"electrons_per_atom": 6.0, "centre_eV": -14.43, "lower_mark_eV": -14.5, "upper_mark_eV": -14.3}, "Sn 5s": {"electrons_per_atom": 1.6, "centre_eV": -6.98, "lower_mark_eV": -9.8, "upper_mark_eV": -2.0}, "Sn 5p": {"electrons_per_atom": 2.7, "centre_eV": -2.98, "lower_mark_eV": -7.8, "upper_mark_eV": -0.6}}, "states_at_the_fermi_level_per_eV_per_atom": 0.5, "mean_states_per_eV_per_atom_in_ranges_from_the_fermi_level": {"−1.5 to 0 eV": 0.46, "−0.3 to 0 eV": 0.45, "0 to 0.3 eV": 0.5, "0 to 1.5 eV": 0.61}, "shares_at_the_fermi_level_percent": {"Sn 5p": 62, "Ba 5d": 19, "Sn 5s": 13, "the rest": 6}, "states_at_the_fermi_level_per_eV_per_atom_of_its_element": {"Ba 5d": 0.44, "Sn 5s": 0.084, "Sn 5p": 0.39}}, "structure": {"cell": {"a": 5.291, "b": 11.29, "c": 15.062}, "sites": [["Ba", "2a", 0, 0, 0], ["Ba", "4i", 0, 0, 0.3098], ["Sn", "2d", 0.5, 0, 0.5], ["Sn", "4h", 0, 0.2029, 0.5], ["Sn", "8l", 0, 0.275, 0.1417], ["Sn", "8l", 0, 0.3605, 0.3394]], "relaxed_in": "r²SCAN", "starting_structure": "a calculated one from the Alexandria database"}, "ground_state": {"method": "r²SCAN", "program": "our DFT code", "energy_above_hull_meV_per_atom": 113, "magnetic_order": "none"}, "notes_on_the_results": {"notes": ["Within 1.5 eV of the Fermi level the density of states, per eV and atom and averaged over about 0.1 eV, is highest (0.74) at +1.15 eV. Within 1.5 eV of the Fermi level it is lowest (0.36) at the lower end of that range."]}, "run_times": {"this_property": ["Our DFT code, r²SCAN single point with density of states, 2 runs (14 atoms, 8×8×8 k-mesh, 14×14×14 k-mesh for the density of states): 4.0 to 5.3 min each on 16 vCPUs (Intel Xeon).", "Of these, the runs added for the analysis of the shells (methods run: r²SCAN) used 64 vCPU-minutes.", "Of these, the runs added for the analysis of the Fermi level (methods run: r²SCAN) used 85 vCPU-minutes.", "A calculation may also rest on runs that weren't added for it."]}}